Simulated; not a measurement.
{"material": "amorphous SiO₂/largely crystalline HfO₂ with an oxide layer of 50% Mg and 50% Ti", "family": "dipole layers between amorphous silica and largely crystalline hafnia", "design": {"dopant": "Mg", "codopant": "Ti", "share": 50}, "added_cations_1e14_per_cm2": {"Mg": 3.63, "Ti": 3.63}, "method": "Learned potentials made this structure. NEP89 quenched the two films, and PET-MAD relaxed them, and then, with every mass set to 25 u, melted the middle of the stack at 5000 K, held it at 3200 K for 4.5 ps, cooled it to 1400 K in 9 ps and then to 100 K, and relaxed it. r²SCAN at 500 eV (PAW, Γ point, dipole correction) then relaxed it for up to 12 steps, towards 0.12 eV/Å. Atoms tagged 0 stayed where the potentials put them, and those tagged 2 moved as one body. The undoped stacks' and crystalline oxides' values were calculated beforehand in the DFT code, with the same PAW files. A threshold shift is the vacuum step of a blank, which is the same stack with a layer of HfO₂, less this stack's.", "check_against_measurements": "This method missed its check: for six elements, differences between mean shifts were 0.32 V off, where 0.25 was allowed and predicting no change gives 0.44. That supports a large change's direction, and not its size. The other quantities are unchecked. Measured with Ti alone, in other stacks: about +0.25 V for 1 nm of its oxide (Maeng et al., Applied Physics Letters 96, 082905, 2010).", "limits": "There is no silicon channel, gate metal or fixed charge, and the layer was put at the interface by hand. The potentials have no explicit long-range electrostatics. PET-MAD's energies favour large dipoles more than r²SCAN's do, so it probably exaggerates differences between layers. The slab's free faces can set its gap. The melt's height is fixed by an assumed volume for each oxide, which the added thickness mostly repeats.", "note": "This is one small glass. Its step scatters from glass to glass by 0.6 to 1.2 V, depending on the layer, so only the mean of many is a prediction. A state's shares are as the DFT code divides it among the atoms, and another division would give other shares.", "zero_of_the_shifts": "The blank only adds HfO₂ to HfO₂, which should shift nothing, yet its vacuum step lies 0.26 ± 0.05 V from that of the stack with no layer, for an unknown cause. So the zero of these shifts is unsure by about that much, and those from the blank were mostly more negative than the measured ones. This layer's mean shift is negative from the blank and positive from the stack with no layer, so the calculation doesn't show which way it moves a threshold.", "threshold_shift_of_all_cells_V": {"mean": -0.203, "standard_error": 0.084, "cells": 128, "mean_from_the_stack_with_no_layer": 0.062}, "r2SCAN": {"vacuum_step_hafnia_less_silica_eV": -0.973, "slab_gap_eV": 3.267, "highest_filled_state_shares": {"O": 0.95, "Si": 0.02, "Hf": 0.01, "Mg": 0.01, "Ti": 0.01}, "lowest_empty_state_shares": {"O": 0.22, "Si": 0.01, "Hf": 0.0, "Mg": 0.0, "Ti": 0.76}, "threshold_shift_V": -0.449, "largest_force_left_eV_per_angstrom": 0.078, "dopants": {"Mg": {"effective_coordination_number": 4.1, "oxygen_bond_angstrom": 2.013, "share_of_its_oxygens_on_Si": 0.35, "share_of_its_oxygens_on_Hf": 0.65}, "Ti": {"effective_coordination_number": 4.24, "oxygen_bond_angstrom": 1.855, "share_of_its_oxygens_on_Si": 0.5, "share_of_its_oxygens_on_Hf": 0.38}}, "Si_O_Si_bridges": 41, "oxygens_on_one_Si": 14, "O_O_bonds": 0}, "structure_from_the_learned_potentials": {"cell_angstrom": [10.5, 10.5, 29.0], "elements": "O O Si O O O O O O Si Si O Si Si Si O O O Si O O O Si O O O Si Si O O Si O O O Si O Si O O Si O O O O O Si O Si O Si Si O O Si Si Si O O O O O Si O O O O Si Si O O O O Hf Hf O Hf O O Hf O Hf O O Hf Hf O Hf O Hf O O O O O O Hf O O O O O Hf O Hf O O Hf Hf O O Hf O O O O O O O O O Hf O O O O Hf O O Hf Hf Hf O O Hf O Hf Hf O O O O O Hf O O Mg Ti Ti Mg Ti O O Mg O O O Ti O O O Mg O O O", "tags": "10000100011111010100010000011110100100011101110110011100100100010010101011121212111122212122221111112211112121212221212212112212111122222222112211111111111111111111", "positions_angstrom": [[5.569, 4.301, 10.46], [2.27, 1.735, 8.653], [4.449, 5.534, 6.455], [8.019, 7.15, 5.463], [8.524, 3.012, 6.687], [9.712, 5.907, 10.332], [5.318, 6.712, 5.715], [0.569, 9.319, 8.903], [6.514, 10.289, 7.953], [2.898, 0.777, 9.83], [3.088, 6.781, 12.107], [5.75, 8.622, 9.918], [10.28, 2.248, 14.823], [0.672, 4.96, 16.071], [6.81, 8.898, 8.771], [7.772, 7.006, 15.163], [5.598, 1.404, 6.09], [8.328, 9.053, 9.397], [6.651, 0.181, 6.355], [6.735, 7.722, 7.661], [9.37, 0.597, 8.106], [3.924, 1.365, 13.047], [8.494, 4.187, 7.8], [1.124, 5.967, 8.578], [9.398, 8.479, 7.154], [2.342, 7.92, 7.432], [1.857, 1.486, 7.065], [9.581, 4.238, 10.336], [4.308, 1.338, 10.412], [6.621, 7.731, 12.26], [9.392, 7.442, 14.954], [7.057, 4.287, 8.5], [5.384, 7.626, 17.155], [2.818, 5.676, 6.361], [5.484, 4.293, 8.845], [1.006, 2.076, 13.758], [4.62, 2.615, 6.588], [8.17, 0.663, 5.918], [8.886, 5.684, 7.384], [5.568, 8.622, 11.532], [2.319, 7.165, 13.46], [5.646, 10.192, 12.005], [1.88, 10.378, 6.833], [4.022, 8.085, 11.79], [10.354, 6.424, 15.932], [0.871, 5.725, 10.154], [4.791, 5.529, 8.051], [5.06, 5.292, 13.615], [6.197, 2.309, 12.013], [1.972, 9.331, 8.067], [1.638, 6.504, 7.112], [8.241, 3.848, 11.188], [1.426, 2.631, 17.976], [6.645, 3.796, 11.583], [9.27, 1.555, 6.783], [6.573, 7.714, 6.041], [2.023, 6.509, 10.929], [0.367, 1.914, 6.506], [4.869, 4.063, 5.856], [6.516, 4.882, 12.842], [4.868, 2.918, 8.189], [9.285, 6.987, 6.501], [3.149, 9.836, 9.059], [9.641, 7.059, 13.44], [9.59, 3.572, 8.828], [6.321, 9.27, 5.568], [5.046, 1.169, 11.852], [9.541, 9.507, 8.41], [1.977, 0.642, 11.202], [3.066, 2.214, 6.268], [0.697, 4.14, 10.715], [0.346, 6.641, 6.11], [4.816, 4.332, 19.368], [8.338, 4.21, 19.424], [10.149, 0.384, 19.82], [3.111, 0.694, 22.0], [8.441, 2.728, 17.931], [8.361, 9.786, 21.521], [5.039, 9.59, 19.46], [6.61, 7.381, 23.534], [10.158, 1.64, 18.252], [8.892, 1.673, 14.253], [10.157, 5.641, 19.932], [6.643, 1.725, 18.116], [10.11, 5.942, 22.011], [3.107, 4.568, 23.485], [8.364, 3.277, 23.108], [2.002, 9.98, 14.222], [4.862, 8.529, 23.105], [10.117, 8.37, 19.744], [1.362, 7.058, 21.719], [4.859, 1.812, 21.714], [4.861, 7.06, 21.716], [3.109, 9.818, 23.468], [6.676, 0.489, 19.798], [8.412, 9.448, 19.372], [10.14, 3.114, 19.709], [1.505, 10.49, 17.844], [0.78, 5.093, 17.698], [3.46, 8.37, 19.286], [10.109, 7.38, 23.534], [3.111, 5.941, 22.011], [3.131, 0.34, 19.884], [1.382, 4.17, 19.452], [8.363, 5.534, 17.999], [3.161, 3.078, 19.683], [6.61, 5.944, 22.008], [3.141, 1.566, 18.23], [10.115, 2.127, 23.528], [4.85, 2.863, 17.793], [8.361, 8.532, 23.106], [10.414, 1.171, 16.101], [8.366, 4.536, 21.528], [1.365, 1.812, 21.709], [1.356, 9.784, 21.521], [6.556, 3.174, 19.579], [6.613, 9.824, 23.477], [8.456, 0.251, 17.752], [4.866, 9.785, 21.522], [10.116, 4.57, 23.485], [1.458, 9.28, 19.454], [3.111, 2.124, 23.534], [6.411, 5.664, 19.813], [6.622, 8.446, 19.592], [4.856, 4.534, 21.529], [4.86, 3.277, 23.109], [8.477, 8.076, 17.876], [6.611, 4.571, 23.479], [3.303, 6.996, 17.836], [8.327, 0.294, 15.654], [9.988, 6.816, 18.283], [3.059, 5.689, 19.719], [8.359, 7.061, 21.717], [10.113, 0.693, 22.001], [6.611, 2.13, 23.53], [1.361, 8.528, 23.106], [6.611, 0.695, 22.003], [3.113, 7.378, 23.537], [10.11, 9.822, 23.476], [8.362, 1.812, 21.715], [2.612, 8.022, 16.156], [4.153, 5.159, 17.467], [1.364, 3.276, 23.107], [1.361, 4.532, 21.526], [9.759, 8.98, 15.453], [7.889, 6.567, 12.926], [6.106, 7.94, 15.443], [3.09, 8.438, 14.519], [6.906, 6.912, 18.337], [2.157, 0.897, 13.017], [2.216, 4.698, 15.625], [1.384, 7.609, 18.23], [4.943, 0.546, 15.707], [4.861, 0.253, 17.799], [7.053, 9.45, 15.149], [3.976, 5.446, 12.416], [3.769, 3.754, 16.105], [10.274, 3.772, 15.419], [3.382, 1.934, 16.063], [4.665, 9.257, 14.854], [0.963, 9.848, 16.026], [6.674, 1.397, 16.096], [4.78, 4.068, 14.646], [5.087, 6.675, 14.439]]}, "structure_after_r2SCAN": {"cell_angstrom": [10.5, 10.5, 29.0], "elements": "O O Si O O O O O O Si Si O Si Si Si O O O Si O O O Si O O O Si Si O O Si O O O Si O Si O O Si O O O O O Si O Si O Si Si O O Si Si Si O O O O O Si O O O O Si Si O O O O Hf Hf O Hf O O Hf O Hf O O Hf Hf O Hf O Hf O O O O O O Hf O O O O O Hf O Hf O O Hf Hf O O Hf O O O O O O O O O Hf O O O O Hf O O Hf Hf Hf O O Hf O Hf Hf O O O O O Hf O O Mg Ti Ti Mg Ti O O Mg O O O Ti O O O Mg O O O", "tags": "10000100011111010100010000011110100100011101110110011100100100010010101011121212111122212122221111112211112121212221212212112212111122222222112211111111111111111111", "positions_angstrom": [[5.571, 4.31, 10.452], [2.27, 1.735, 8.653], [4.449, 5.534, 6.455], [8.019, 7.15, 5.463], [8.524, 3.012, 6.687], [9.693, 5.935, 10.286], [5.318, 6.712, 5.715], [0.569, 9.319, 8.903], [6.514, 10.289, 7.953], [2.918, 0.784, 9.815], [3.06, 6.842, 12.073], [5.753, 8.604, 9.919], [10.277, 2.38, 14.656], [0.688, 5.074, 15.886], [6.81, 8.898, 8.771], [7.795, 7.1, 15.01], [5.598, 1.404, 6.09], [8.326, 9.056, 9.391], [6.651, 0.181, 6.355], [6.735, 7.722, 7.661], [9.37, 0.597, 8.106], [3.958, 1.424, 13.009], [8.494, 4.187, 7.8], [1.124, 5.967, 8.578], [9.398, 8.479, 7.154], [2.342, 7.92, 7.432], [1.857, 1.486, 7.065], [9.589, 4.268, 10.322], [4.328, 1.362, 10.372], [6.577, 7.796, 12.315], [9.409, 7.55, 14.79], [7.057, 4.287, 8.5], [5.39, 7.721, 17.0], [2.818, 5.676, 6.361], [5.484, 4.293, 8.845], [1.025, 2.232, 13.612], [4.62, 2.615, 6.588], [8.17, 0.663, 5.918], [8.886, 5.684, 7.384], [5.55, 8.669, 11.532], [2.282, 7.189, 13.426], [5.67, 10.242, 11.954], [1.88, 10.378, 6.833], [3.988, 8.169, 11.802], [10.385, 6.546, 15.763], [0.853, 5.769, 10.152], [4.791, 5.529, 8.051], [5.049, 5.334, 13.523], [6.232, 2.332, 11.978], [1.972, 9.331, 8.067], [1.638, 6.504, 7.112], [8.262, 3.865, 11.175], [1.461, 2.72, 17.795], [6.668, 3.82, 11.559], [9.27, 1.555, 6.783], [6.573, 7.714, 6.041], [1.991, 6.602, 10.891], [0.367, 1.914, 6.506], [4.869, 4.063, 5.856], [6.522, 4.938, 12.78], [4.868, 2.918, 8.189], [9.285, 6.987, 6.501], [3.149, 9.836, 9.059], [9.647, 7.143, 13.279], [9.59, 3.572, 8.828], [6.321, 9.27, 5.568], [5.065, 1.214, 11.811], [9.541, 9.507, 8.41], [1.993, 0.664, 11.171], [3.066, 2.214, 6.268], [0.697, 4.193, 10.722], [0.346, 6.641, 6.11], [4.85, 4.399, 19.182], [8.372, 4.283, 19.234], [10.171, 0.455, 19.634], [3.137, 0.758, 21.811], [8.468, 2.815, 17.749], [8.387, 9.85, 21.332], [5.074, 9.655, 19.27], [6.636, 7.445, 23.345], [10.188, 1.725, 18.076], [8.905, 1.796, 14.058], [10.19, 5.708, 19.742], [6.671, 1.809, 17.927], [10.137, 6.006, 21.822], [3.133, 4.632, 23.296], [8.39, 3.341, 22.918], [1.989, 10.084, 14.106], [4.888, 8.593, 22.916], [10.133, 8.444, 19.565], [1.388, 7.122, 21.53], [4.886, 1.877, 21.525], [4.887, 7.124, 21.527], [3.135, 9.882, 23.279], [6.702, 0.56, 19.602], [8.435, 9.528, 19.182], [10.173, 3.184, 19.523], [1.499, 10.582, 17.669], [0.808, 5.184, 17.513], [3.491, 8.442, 19.114], [10.135, 7.444, 23.345], [3.137, 6.005, 21.822], [3.153, 0.405, 19.695], [1.412, 4.248, 19.267], [8.397, 5.618, 17.823], [3.198, 3.148, 19.504], [6.636, 6.008, 21.819], [3.166, 1.64, 18.059], [10.141, 2.192, 23.339], [4.872, 2.936, 17.604], [8.387, 8.596, 22.917], [10.426, 1.297, 15.918], [8.392, 4.6, 21.339], [1.391, 1.876, 21.52], [1.382, 9.848, 21.332], [6.582, 3.245, 19.388], [6.639, 9.888, 23.288], [8.483, 0.343, 17.552], [4.892, 9.849, 21.333], [10.142, 4.634, 23.296], [1.476, 9.361, 19.275], [3.137, 2.188, 23.345], [6.429, 5.735, 19.618], [6.651, 8.515, 19.416], [4.883, 4.598, 21.34], [4.886, 3.341, 22.92], [8.501, 8.166, 17.687], [6.638, 4.635, 23.29], [3.313, 7.066, 17.685], [8.336, 0.408, 15.468], [10.014, 6.907, 18.11], [3.074, 5.768, 19.535], [8.386, 7.125, 21.528], [10.139, 0.757, 21.812], [6.637, 2.195, 23.341], [1.387, 8.592, 22.917], [6.637, 0.759, 21.814], [3.14, 7.442, 23.348], [10.136, 9.886, 23.287], [8.388, 1.876, 21.526], [2.645, 8.165, 16.029], [4.149, 5.222, 17.288], [1.39, 3.341, 22.918], [1.387, 4.597, 21.337], [9.761, 9.094, 15.267], [7.867, 6.609, 12.901], [6.103, 8.029, 15.289], [3.078, 8.537, 14.382], [6.937, 6.992, 18.15], [2.173, 1.01, 12.956], [2.217, 4.784, 15.421], [1.407, 7.696, 18.057], [4.965, 0.635, 15.518], [4.886, 0.328, 17.607], [7.043, 9.548, 15.061], [3.97, 5.51, 12.32], [3.754, 3.815, 15.954], [10.252, 3.902, 15.251], [3.378, 1.995, 15.899], [4.675, 9.323, 14.668], [0.953, 9.958, 15.865], [6.695, 1.516, 15.899], [4.77, 4.062, 14.485], [5.078, 6.679, 14.387]]}, "run_times": ["melt and quench of 2 cells with the learned potential PET-MAD, 64 runs (164 atoms): 3,174 to 5,339 s each on 4 vCPUs (AMD EPYC, Intel Xeon).", "r²SCAN relaxation, 128 runs (164 atoms): 105 to 850 s each on 16 vCPUs (AMD EPYC, Intel Xeon).", "HSE06 single point, 4 runs (164 atoms): 424 to 1,184 s each on 16 vCPUs (AMD EPYC, Intel Xeon)."]}